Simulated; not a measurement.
{"formula": "Ge5Se4S", "space_group": "C2/m", "property": "Seebeck coefficient against doping and temperature", "of": {"carriers": "holes"}, "method": {"name": "Boltzmann equation at a constant relaxation time, on r²SCAN's bands with spin–orbit coupling", "program": "The DFT code and BoltzTraP2 26.3.1", "known_error": "In our tests on six undoped semimetals at 300 K, it had the wrong sign in four, and missed the measured coefficients by 9 to 177 μV/K. In later tests with the DFT code on ScAs and WSi₂, whose bands overlap by over 1 eV, it had the right signs, and missed their small coefficients by up to 7 μV/K. In our tests on 18 doped crystals with gaps under 1 eV in r²SCAN, it missed 76 measured coefficients by 24 μV/K in the median, and nine in ten by under 100."}, "notes": ["BoltzTraP2 interpolated the bands from 617 k-points that symmetry leaves distinct, and misses further points near the edges by about 16 meV.", "The undoped values hang on the gap, and the coefficient above all on the assumption that electrons and holes have the same relaxation time.", "Each mass is that of one parabolic band with as many holes and the same conductivity or Seebeck coefficient. Those are of the holes alone, and count the undoped crystal's own among them.", "The values without an axis are for grains of all orientations side by side. In so low a symmetry the axes are the conductivity's principal ones, which are found anew at each doping and temperature.", "While one sign of carrier conducts, the coefficient depends on how the relaxation time changes with energy, and not on its length. The second set of values has scattering in proportion to the density of states, which in doped crystals missed measurements by more, nearly always falling short, and sometimes had the wrong sign.", "Doping only moves the Fermi level in the static crystal's bands, which is crude at 10²¹ per cm³. Phonon drag and polarons are left out, and whether the crystal can be so doped or so heated isn't calculated."], "caution": "Some of these results are doubtful; see the notes after them.", "values": {"seebeck_coefficient_microvolt_per_K": null}, "structure": {"cell": {"a": 13.07, "b": 3.947, "c": 9.663, "beta": 119.5}, "sites": [["Ge", "2a", 0, 0, 0], ["Ge", "4i", 0.1965, 0, 0.7944], ["Ge", "4i", 0.4025, 0, 0.5953], ["Se", "4i", 0.1983, 0, 0.3027], ["Se", "4i", 0.3979, 0, 0.0983], ["S", "2c", 0, 0, 0.5]], "relaxed_in": "r²SCAN", "starting_structure": "a calculated one from the Alexandria database"}, "ground_state": {"method": "r²SCAN", "program": "dft", "energy_above_hull_meV_per_atom": 120, "magnetic_order": "none"}, "notes_on_the_results": {"notes": ["The interpolation misses further points near the edges by about 16 meV, which is more than our check allows. So the figures are only a guide, and aren't counted as this crystal's values.", "The undoped crystal's own electrons and holes change the coefficient by 10 μV/K or more up to 10¹⁸ per cm³ at 300 K, up to 10¹⁹ at 600 K and up to 10¹⁹ at 900 K, and the second set's often at heavier doping and lower temperature too. Those values hang on the gap, and on giving electrons and holes the same relaxation time. r²SCAN usually makes a gap too narrow. HSE06 gives these bands a gap of 0.14 eV.", "The bands have a gap of 0.03 eV, against a gap or overlap of under 0.05 eV without spin–orbit coupling. A narrow gap or an overlap can change much with the method, and these results with it.", "Within 0.3 eV of their top, the valence bands have maxima at the zone-boundary point k = (0.5, 0.5, −0.5) (2 valleys), at the zone-boundary point k = (1, 0, −0.5) (one valley) and at the zone-boundary point k = (0, 0, 0.5) (one valley, 0.01 eV lower). Here k is in the reciprocal axes of the conventional cell. Valleys with a barrier of under 15 meV between them count as one.", "If the real crystal has a gap, even HSE06 may leave it too narrow or closed, since the structure was relaxed without one, which can move the bonds that set it.", "A null Seebeck coefficient at one doping is where the Fermi level would lie over 0.5 eV beyond the gap, which wasn't calculated.", "The highest power factor is sought among the dopings of 10¹⁷ to 10²¹ per cm³ that give the coefficient the carriers' own sign, and leave the Fermi level within 0.5 eV of the gap. At 300, 600 and 900 K it is still rising at one of those limits. At 300 and 600 K its coefficient is under 100 μV/K in size, so the carriers' own conduction of heat would leave a poor thermoelectric.", "The remaining notes are on the crystal's structure and ground state.", "The ground state's bands, in r²SCAN, touch or overlap only slightly, and that functional can close a real gap."]}, "run_times": {"this_property": ["r²SCAN+SOC single point with band energies, 6 runs (10 atoms, 108 k-points): from 18 s (bands at 26 k-points) to 43 s (bands at 145 k-points) on 16 vCPUs, summing to 3.3 min.", "BoltzTraP2, band interpolation and Boltzmann transport (10 atoms, 9 bands, 617 irreducible k-points): 26 s on 4 vCPUs (Intel Xeon).", "BoltzTraP2, band interpolation and search for valleys (10 atoms, 9 bands, 617 irreducible k-points): 22 s on 4 vCPUs (Intel Xeon).", "Together these used 57 vCPU-minutes."]}}